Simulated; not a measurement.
{"property": "adsorption energy", "adsorbate": "Hf(NMe2)4", "adsorbate_name": "tetrakis(dimethylamido)hafnium", "adsorbate_formula": "C8H24HfN4", "surface": "a free monolayer of MoS₂", "series": ["Adsorption of compounds of Hf on a free monolayer of MoS₂, changing the ligands", "Adsorption of the compounds M(NMe2)4 on a free monolayer of MoS₂, changing the central atom M", "Adsorption of Hf(NMe2)4 on layered materials, changing the material"], "definition": "The energy of the slab with one adsorbate, less those of the relaxed clean slab and the free adsorbate, so that a negative one means binding. It has no zero-point, thermal or spin–orbit term.", "method": "Plane-wave PAW DFT, with a dipole correction and Gaussian smearing of 0.01 eV, extrapolated to none. r²SCAN+rVV10 relaxed the slabs at a cutoff of 570 eV with a shifted 2×2 mesh. rev-vdW-DF2, RPBE-D3, HSE06-D3 and ωB97M-V are self-consistent single points on those structures, at 510 eV (570 for ωB97M-V). D3 is the dftd3 library's, with zero damping for RPBE and Becke–Johnson damping for HSE06. The free adsorbate is in a box, at Γ, relaxed from a conformer that the learned potential OrbMol chose. The DFT code's cutoffs are the middle of a smooth edge, and its single points have its search for lower electronic states. The slab's runs have no spin, and that with the adsorbate was tested for a magnetic state.", "slab": "The sheet has the bulk crystal's lattice, and one atom is held so that it can't drift. Its cell has 32 S and 16 Mo, and one adsorbate on one side, which is 0.72 per nm².", "search": "The learned potential PET-MAD with D3 and another learned potential proposed poses from 240 starts and 72 further moves. DFT took a few steps in 10 trials, and went on to relax 4. The search was for the whole molecule, and didn't look for its reactions, whose products may lie much lower. Starts were put in contact, so a barrier may lie between the gas and a structure here.", "known_errors": "Against 9 measured energies of hydrocarbons, N₂ and CO on graphite or graphene, r²SCAN+rVV10 passed our check. It missed them by 0.01 eV on average (3% of their mean), and changes between like cases by 0.02 eV (7%). The other methods' errors in the energies were 6% in rev-vdW-DF2 and 6% in RPBE-D3. None of those adsorbates had Hf, so this case counts as unchecked. In 76 adsorptions of molecules on silicon and, less often, its oxide and nitride, mostly weak ones, the mean differences from our values corrected to CCSD(T) were 8% (0.05 eV) for r²SCAN+rVV10, 10% for rev-vdW-DF2, 12% for ωB97M-V, 15% for RPBE-D3 and 17% for HSE06-D3. In 70 random cases, two searches that were at least as thorough as this one differed by over 0.05 eV in five (by up to 1.2 eV, or about 50%), and in a sixth only one of them found a minimum with the molecule whole. So a lower structure is missed in a few per cent or more. In 25 cases, 1.3 to 2 times the area moved the energy by 0.02 eV on average (1%), and 0.19 at most. In 27 cases on nine crystalline faces, a slab half as thick again moved it by 0.01 eV on average (1%) and 0.08 at most, but on rutile TiO₂(110) the thickness moved it by up to 0.3 eV (12%).", "adsorption_energy_eV": {"r²SCAN+rVV10": -0.74, "rev-vdW-DF2": -0.67, "RPBE-D3": -0.76, "HSE06-D3": -1.08, "ωB97M-V": -0.86}, "agreement": "The 5 functionals agree on the sign. They span 0.41 eV, or 55% of r²SCAN+rVV10's value.", "log10_of_the_desorption_rate_per_s": {"about": "Only an estimate, which takes the binding energy for the barrier. Its prefactor of 1e16 per second is assumed, and could be off by two or three powers of ten. Each 0.1 eV of error in the energy is about another, and r²SCAN+rVV10 mostly binds too strongly, so the true rate is probably higher, and may lie outside the range. A reaction may come first.", "150 °C": {"r²SCAN+rVV10": 7, "range_over_the_functionals": [3, 8]}, "300 °C": {"r²SCAN+rVV10": 9, "range_over_the_functionals": [7, 10]}}, "in_r²SCAN+rVV10": {"geometry": {"about": "A bond here is a distance within 0.4 Å of the sum of two covalent radii, or 0.3 Å with H, and a partial one within about 0.7 Å.", "binding": "Its Hf is near enough to the surface's S for a long or partial bond.", "bonds_to_the_surface": {"adsorbate Hf (which had bonds to 4 N) to surface S (which had bonds to 3 Mo)": {"ang": [3.43], "bond_index_ICOBI": [null]}}, "height_of_its_lowest_N_over_the_outermost_S_ang": 3.06, "its_most_changed_bonds_free_and_adsorbed_ang": {"Hf–N": [[2.034, 2.061], [2.035, 2.053], [2.034, 2.04], [2.034, 2.037]]}, "largest_move_in_the_slab_but_for_H_ang": {"S": 0.01}, "shortest_distance_to_its_periodic_images_ang": 5.7}, "parts_of_the_energy_eV": {"straining_the_slab": 0.0, "straining_the_adsorbate": 0.43, "between_its_periodic_images_without_the_slab": -0.01, "joining_the_two_in_those_shapes": -1.16}, "rVV10's_term_within_the_whole_eV": -0.8, "bader_charges_e": {"net_on_the_adsorbate's_atoms": 0.11, "at_its_closest_bonds_before_and_after": {"adsorbate Hf (which had bonds to 4 N)": [2.4, 2.39], "surface S (which had bonds to 3 Mo)": [-0.66, -0.69]}}, "dipole_of_the_free_adsorbate_debye": 0.01, "shift_of_the_vacuum_level_on_adsorption_eV": -0.33, "other_relaxed_structures": [{"binding": "No atom of it is within bonding distance of the surface, and it has no ordinary hydrogen bond.", "energy_from_the_same_zero_eV": -0.73}], "structure": {"about": "In Å, from the slab's nearest atom, with z along the outward normal.", "cell_ang": [[12.693, 0.0, 0.0], [-6.346, 10.992, 0.0], [0.0, 0.0, 27.0]], "adsorbate": ["Hf -3.17 0.04 3.45", "C -5.48 -1.72 3.32", "N -4.05 -1.78 3.07", "C -3.59 -3.15 3.16", "H -6.05 -2.22 2.52", "H -5.76 -2.21 4.27", "H -5.84 -0.69 3.35", "H -3.68 -3.54 4.18", "H -2.56 -3.24 2.83", "H -4.19 -3.81 2.51", "C -0.18 1.26 3.13", "N -1.16 0.20 3.15", "C -0.52 -1.08 3.40", "H 0.64 1.04 2.44", "H -0.63 2.21 2.80", "H 0.26 1.42 4.12", "H -1.26 -1.86 3.60", "H 0.13 -1.04 4.29", "H 0.10 -1.41 2.56", "C -5.76 2.00 3.10", "N -4.35 1.68 3.08", "C -3.57 2.86 3.43", "H -6.36 1.17 2.72", "H -5.98 2.87 2.47", "H -6.10 2.25 4.11", "H -2.51 2.61 3.59", "H -3.60 3.62 2.64", "H -3.92 3.32 4.37", "C -4.38 0.11 6.22", "N -3.13 0.11 5.49", "C -2.01 0.18 6.39", "H -5.24 0.10 5.54", "H -4.47 -0.77 6.88", "H -4.49 1.00 6.86", "H -1.07 0.22 5.84", "H -2.05 1.07 7.04", "H -1.96 -0.70 7.06"], "nearest_atoms_of_the_slab": ["S 0.00 0.00 0.00", "S -4.75 2.75 0.00", "S -4.76 -2.74 0.00", "S -6.34 0.00 0.01", "S -1.59 2.75 0.01", "S -1.58 -2.74 0.01", "S 1.59 2.75 0.01", "S -7.93 2.75 0.01", "S -7.93 -2.74 0.01", "S -3.17 -5.49 0.01", "S 1.59 -2.74 0.01", "S -3.17 5.50 0.01", "S -3.17 0.01 0.02", "S -6.34 5.50 0.01", "S 3.18 0.01 0.01", "S -6.34 -5.49 0.01"]}}, "orbital_levels_from_the_vacuum_eV": {"about": "A thin slab's edges differ from a thick crystal's, and may be those of either face. An empty level within 1.2 eV of the vacuum is left out.", "r²SCAN+rVV10": {"clean_slab_over_the_whole_zone": {"highest_filled": -6.16, "lowest_empty": -4.4}, "free_adsorbate": {"highest_filled": -4.74}, "clean_slab_on_the_mesh": {"highest_filled": -6.19, "lowest_empty": -4.34}, "with_the_adsorbate_on_the_mesh": {"highest_filled": -4.48, "lowest_empty": -4.01, "shares_of_those_on_the_adsorbate": [0.98, 0.0]}}, "HSE06": {"clean_slab_over_the_whole_zone": {"highest_filled": -6.38, "lowest_empty": -4.23}, "free_adsorbate": {"highest_filled": -5.38}, "clean_slab_on_the_mesh": {"highest_filled": -6.44, "lowest_empty": -4.16}, "with_the_adsorbate_on_the_mesh": {"highest_filled": -5.06, "lowest_empty": -3.97, "shares_of_those_on_the_adsorbate": [0.99, 0.0]}}}, "runs_below": "They are those on the slab with its adsorbate, and any that ran out of memory. The references' had like inputs, and are left out with their warnings. The first steps were stopped after six on purpose, which the DFT code can call a failure.", "run_times": ["run in the DFT code that needed more memory, 3 runs: 73 to 296 s each on 8 vCPUs (AMD EPYC).", "relaxations with a learned potential, and not DFT, 2 runs (85 atoms): 1 to 44 s each on one shared H100.", "anneals by molecular dynamics, and relaxations with a learned potential, and not DFT (85 atoms): 22 s on one shared H100.", "search for poses with the learned potential PET-MAD-S 1.6.0 and D3 (85 atoms): 1,124 s on 16 vCPUs (AMD EPYC).", "r²SCAN+rVV10 first steps from several poses in the DFT code, 3 runs (85 atoms): 275 to 505 s each on 8 vCPUs (AMD EPYC).", "r²SCAN+rVV10 relaxation, 4 runs (85 atoms): 50 to 391 s each on 8 vCPUs (AMD EPYC).", "r²SCAN+rVV10 single point, 2 runs (85 atoms): 307 to 425 s each on 16 vCPUs (AMD EPYC).", "rev-vdW-DF2 and RPBE single points (85 atoms): 64 s on 8 vCPUs (AMD EPYC).", "HSE06 single point (85 atoms): 27 s on one H200.", "ωB97M-V single point (85 atoms): 56 s on one H100."]}